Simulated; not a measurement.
{"material": "V(110) on PtSi(011) (MnP structure)", "family": "metal films on ceramics with which they would react", "design": {"metal": "V(110)", "substrate": "PtSi(011)"}, "interface": "V(110) on PtSi(011) (MnP structure)", "metal_structure": "bcc", "model": "A clean film on a clean face, at 0 K. It is strained to a common cell with at least six of its atoms to a layer, and never to a smaller one or a multiple of that, even where the two lattices match, so it usually meets the face at many different sites. The work of adhesion is the work to part them, or twice the metal's surface energy if that is less. The contact angle follows from it by the Young–Dupré equation.", "method": "r²SCAN+rVV10 with PAW at 450 eV, in the DFT code. The learned potential PET-MAD searched for the face's reconstruction and the film's placing, and DFT relaxed the lowest that it found, with the ceramic's lower half held and the film's outer layers rigid. There is no dipole correction. Each material's crystal and surface energy, and an insulator's band edges, were calculated once beforehand, and aren't among this design's timed runs.", "check_against_measurements": {"summary": "This method failed its check. On 45 pairs that would react, changes in the work of adhesion were 1.3 J/m² from those of liquid drops, mostly read at second hand, where 0.45 was allowed and predicting none gives 0.94. Under half of the large changes had the right sign. The drops' works were divided by 0.78, for temperature. A real drop lies on the products of its reaction, while this film lies on the unreacted crystal. The angle was not scored, and the height and any barrier are unchecked.", "properties": {}}, "work_of_adhesion_J_per_m2": 3.88, "work_to_part_J_per_m2": 3.88, "work_to_part_before_sides_relax_J_per_m2": 4.51, "work_to_part_by_PET_MAD_J_per_m2": 3.31, "given_back_as_sides_relax_J_per_m2": {"film": 0.24, "ceramic": 0.38}, "contact_angle_degrees": 71, "metal_surface_energy_J_per_m2": 2.92, "ceramic_surface_energy_mean_of_both_faces_J_per_m2": 1.5, "first_layer_above_highest_ceramic_atom_angstrom": 1.73, "first_layer_to_nearest_ceramic_atom": {"V–Si": {"least_angstrom": 2.34, "mean_angstrom": 2.63, "film_atoms": 18, "film_atoms_near_the_least": 12, "near_means_within_angstrom": 0.35}, "V–Pt": {"least_angstrom": 2.72, "mean_angstrom": 2.87, "film_atoms": 18, "film_atoms_near_the_least": 18, "near_means_within_angstrom": 0.35}}, "in_the_top_angstrom_of_a_cell_of_the_bare_face": "2 Si and 2 Pt", "area_angstrom2": 116.6, "film_principal_strains": [0.0654, -0.0287], "angle_as_laid_between_film_shortest_in_plane_bond_and_face_shortest_repeat_degrees": 17.2, "k_mesh": [3, 2, 1], "crystals": ["PtSi is indexed in Pnma, with a = 5.602 Å, b = 3.598 Å, c = 5.934 Å, as DFT relaxed it. It started from the Crystallography Open Database's entry 2106969, which PET-MAD relaxed first."], "structure_relaxed_by_PET_MAD": {"cell_angstrom": [[5.602, 6.94, 0.0], [-11.204, 6.94, 0.0], [0.0, 0.0, 27.017]], "elements": ["Si", "Si", "Si", "Si", "Si", "Si", "Pt", "Pt", "Pt", "Pt", "Pt", "Pt", "Pt", "Pt", "Pt", "Pt", "Pt", "Pt", "Si", "Si", "Si", "Si", "Si", "Si", "Si", "Si", "Si", "Si", "Si", "Si", "Pt", "Pt", "Pt", "Pt", "Pt", "Pt", "Pt", "Pt", "Pt", "Pt", "Pt", "Pt", "Si", "Si", "Si", "Si", "Si", "Si", "Si", "Si", "Si", "Si", "Si", "Si", "Pt", "Pt", "Pt", "Pt", "Pt", "Pt", "Pt", "Pt", "Pt", "Pt", "Pt", "Pt", "Si", "Si", "Si", "Si", "Si", "Si", "V", "V", "V", "V", "V", "V", "V", "V", "V", "V", "V", "V", "V", "V", "V", "V", "V", "V", "V", "V", "V", "V", "V", "V", "V", "V", "V", "V", "V", "V", "V", "V", "V", "V", "V", "V", "V", "V", "V", "V", "V", "V", "V", "V", "V", "V", "V", "V", "V", "V", "V", "V", "V", "V", "V", "V", "V", "V", "V", "V", "V", "V", "V", "V", "V", "V", "V", "V", "V", "V", "V", "V"], "positions_angstrom": [[-3.781, 9.921, 5.501], [1.821, 2.981, 5.501], [-3.781, 2.981, 5.501], [-10.222, 6.449, 5.5], [0.982, 6.449, 5.5], [-4.62, 6.449, 5.5], [-2.814, 11.982, 6.463], [2.788, 5.042, 6.463], [-2.814, 5.042, 6.463], [-5.586, 8.509, 6.464], [0.016, 1.569, 6.464], [0.016, 8.509, 6.464], [-5.563, 4.416, 6.581], [-5.563, 11.356, 6.581], [0.04, 4.416, 6.581], [-2.838, 7.888, 6.579], [-8.44, 7.888, 6.579], [2.764, 7.888, 6.579], [-1.79, 9.931, 7.358], [-7.392, 9.931, 7.358], [-1.79, 2.991, 7.358], [-6.612, 6.46, 7.358], [4.593, 6.46, 7.358], [-1.009, 6.46, 7.358], [-3.863, 11.59, 8.529], [1.74, 4.65, 8.529], [-3.863, 4.65, 8.529], [-4.541, 8.12, 8.53], [-10.143, 8.12, 8.53], [1.061, 8.12, 8.53], [-8.436, 6.689, 9.333], [2.769, 6.689, 9.333], [-2.833, 6.689, 9.333], [-5.57, 10.158, 9.333], [0.032, 3.218, 9.333], [0.032, 10.158, 9.333], [-5.628, 6.122, 9.71], [-5.653, 13.044, 9.554], [-0.051, 6.09, 9.63], [-2.76, 9.584, 9.684], [-8.336, 9.572, 9.604], [-2.791, 2.668, 9.655], [-7.37, 4.712, 10.55], [-7.428, 11.636, 10.519], [-1.789, 4.701, 10.57], [-0.988, 8.174, 10.458], [-6.544, 8.196, 10.59], [-1.058, 1.217, 10.376], [-9.274, 6.411, 11.56], [1.871, 6.427, 11.681], [-3.826, 6.473, 11.64], [-4.541, 9.869, 11.595], [0.941, 2.92, 11.532], [-4.456, 2.95, 11.649], [-2.774, 8.604, 12.561], [-8.367, 8.511, 12.278], [2.827, 8.299, 13.069], [-5.527, 11.929, 12.168], [-0.068, 5.022, 12.549], [-5.466, 5.169, 12.761], [0.104, 7.843, 12.591], [-5.529, 8.04, 12.927], [0.025, 0.797, 12.418], [-2.746, 11.444, 12.803], [2.579, 4.324, 12.715], [-2.76, 4.234, 12.816], [-7.456, 6.618, 13.464], [3.952, 6.195, 13.47], [-1.899, 6.513, 13.338], [-0.845, 9.922, 13.345], [-6.58, 10.208, 13.48], [-0.771, 2.83, 13.423], [-5.703, 9.344, 15.509], [-3.093, 12.842, 15.428], [-5.486, 12.126, 15.074], [-7.842, 11.433, 15.337], [-2.693, 15.58, 15.051], [-5.164, 14.955, 15.146], [-7.66, 14.22, 15.534], [-10.067, 13.326, 14.96], [-4.753, 17.639, 15.137], [-7.59, 16.813, 15.43], [-9.992, 16.018, 15.078], [-12.363, 15.162, 15.169], [-6.938, 19.275, 15.304], [-9.583, 18.752, 15.179], [-12.137, 18.089, 15.335], [-3.264, 10.107, 15.13], [-9.21, 21.357, 15.114], [-0.403, 13.677, 15.386], [-4.63, 8.432, 17.348], [-1.912, 11.948, 17.36], [-4.39, 11.163, 17.278], [-6.866, 10.417, 17.343], [-1.614, 14.655, 17.32], [-4.095, 13.939, 17.263], [-6.523, 13.113, 17.336], [-9.048, 12.376, 17.262], [-3.728, 16.611, 17.214], [-6.234, 15.854, 17.315], [-8.816, 15.069, 17.338], [-11.245, 14.222, 17.215], [-5.917, 18.493, 17.29], [-8.48, 17.77, 17.348], [-10.962, 16.939, 17.251], [-13.396, 16.178, 17.264], [-8.088, 20.427, 17.259], [-10.595, 19.644, 17.322], [-5.782, 9.45, 19.413], [-2.981, 12.92, 19.413], [-5.47, 12.148, 19.413], [-7.96, 11.377, 19.413], [-2.669, 15.618, 19.413], [-5.159, 14.847, 19.413], [-7.649, 14.076, 19.413], [-10.139, 13.305, 19.413], [-4.848, 17.546, 19.413], [-7.338, 16.775, 19.413], [-9.828, 16.004, 19.413], [-12.318, 15.233, 19.413], [-7.027, 19.474, 19.413], [-9.516, 18.703, 19.413], [-12.006, 17.932, 19.413], [-3.292, 10.221, 19.413], [-9.205, 21.402, 19.413], [-0.491, 13.691, 19.413], [-4.692, 8.486, 21.517], [-1.891, 11.956, 21.517], [-4.381, 11.184, 21.517], [-6.871, 10.413, 21.517], [-1.58, 14.654, 21.517], [-4.07, 13.883, 21.517], [-6.56, 13.112, 21.517], [-9.05, 12.341, 21.517], [-3.759, 16.582, 21.517], [-6.248, 15.811, 21.517], [-8.738, 15.04, 21.517], [-11.228, 14.269, 21.517], [-5.937, 18.51, 21.517], [-8.427, 17.739, 21.517], [-10.917, 16.968, 21.517], [-13.407, 16.197, 21.517], [-8.116, 20.438, 21.517], [-10.606, 19.667, 21.517]]}, "structure_relaxed_by_DFT": {"cell_angstrom": [[5.602, 6.94, 0.0], [-11.204, 6.94, 0.0], [0.0, 0.0, 27.017]], "elements": ["Si", "Si", "Si", "Si", "Si", "Si", "Pt", "Pt", "Pt", "Pt", "Pt", "Pt", "Pt", "Pt", "Pt", "Pt", "Pt", "Pt", "Si", "Si", "Si", "Si", "Si", "Si", "Si", "Si", "Si", "Si", "Si", "Si", "Pt", "Pt", "Pt", "Pt", "Pt", "Pt", "Pt", "Pt", "Pt", "Pt", "Pt", "Pt", "Si", "Si", "Si", "Si", "Si", "Si", "Si", "Si", "Si", "Si", "Si", "Si", "Pt", "Pt", "Pt", "Pt", "Pt", "Pt", "Pt", "Pt", "Pt", "Pt", "Pt", "Pt", "Si", "Si", "Si", "Si", "Si", "Si", "V", "V", "V", "V", "V", "V", "V", "V", "V", "V", "V", "V", "V", "V", "V", "V", "V", "V", "V", "V", "V", "V", "V", "V", "V", "V", "V", "V", "V", "V", "V", "V", "V", "V", "V", "V", "V", "V", "V", "V", "V", "V", "V", "V", "V", "V", "V", "V", "V", "V", "V", "V", "V", "V", "V", "V", "V", "V", "V", "V", "V", "V", "V", "V", "V", "V", "V", "V", "V", "V", "V", "V"], "positions_angstrom": [[-3.781, 9.921, 5.501], [1.821, 2.981, 5.501], [-3.781, 2.981, 5.501], [-10.222, 6.449, 5.5], [0.982, 6.449, 5.5], [-4.62, 6.449, 5.5], [-2.814, 11.982, 6.463], [2.788, 5.042, 6.463], [-2.814, 5.042, 6.463], [-5.586, 8.509, 6.464], [0.016, 1.569, 6.464], [0.016, 8.509, 6.464], [-5.563, 4.416, 6.581], [-5.563, 11.356, 6.581], [0.04, 4.416, 6.581], [-2.838, 7.888, 6.579], [-8.44, 7.888, 6.579], [2.764, 7.888, 6.579], [-1.79, 9.931, 7.358], [-7.392, 9.931, 7.358], [-1.79, 2.991, 7.358], [-6.612, 6.46, 7.358], [4.593, 6.46, 7.358], [-1.009, 6.46, 7.358], [-3.863, 11.59, 8.529], [1.74, 4.65, 8.529], [-3.863, 4.65, 8.529], [-4.541, 8.12, 8.53], [-10.143, 8.12, 8.53], [1.061, 8.12, 8.53], [-8.436, 6.689, 9.333], [2.769, 6.689, 9.333], [-2.833, 6.689, 9.333], [-5.57, 10.158, 9.333], [0.032, 3.218, 9.333], [0.032, 10.158, 9.333], [-5.634, 6.127, 9.691], [-5.639, 13.057, 9.566], [-0.053, 6.1, 9.615], [-2.761, 9.583, 9.649], [-8.337, 9.597, 9.594], [-2.786, 2.671, 9.638], [-7.359, 4.694, 10.523], [-7.405, 11.641, 10.52], [-1.783, 4.7, 10.548], [-0.994, 8.169, 10.446], [-6.558, 8.189, 10.577], [-1.065, 1.218, 10.372], [-9.299, 6.404, 11.549], [1.871, 6.432, 11.673], [-3.829, 6.469, 11.645], [-4.58, 9.867, 11.588], [0.949, 2.926, 11.536], [-4.462, 2.964, 11.638], [-2.795, 8.588, 12.523], [-8.362, 8.491, 12.266], [2.839, 8.327, 13.084], [-5.545, 11.935, 12.2], [-0.063, 5.044, 12.497], [-5.506, 5.121, 12.669], [0.116, 7.861, 12.575], [-5.543, 8.019, 12.933], [0.032, 0.807, 12.409], [-2.762, 11.424, 12.757], [2.6, 4.309, 12.693], [-2.769, 4.269, 12.8], [-7.438, 6.584, 13.422], [3.939, 6.221, 13.468], [-1.854, 6.534, 13.326], [-0.875, 9.903, 13.329], [-6.606, 10.182, 13.486], [-0.798, 2.857, 13.394], [-5.73, 9.337, 15.509], [-3.158, 12.848, 15.348], [-5.498, 12.108, 15.082], [-7.854, 11.502, 15.352], [-2.761, 15.624, 15.014], [-5.175, 14.964, 15.128], [-7.684, 14.225, 15.557], [-10.044, 13.31, 14.932], [-4.793, 17.621, 15.105], [-7.619, 16.812, 15.424], [-10.043, 16.062, 15.073], [-12.389, 15.163, 15.165], [-6.908, 19.232, 15.272], [-9.628, 18.745, 15.168], [-12.241, 18.113, 15.284], [-3.36, 10.072, 15.068], [-9.228, 21.308, 15.072], [-0.452, 13.684, 15.391], [-4.662, 8.403, 17.299], [-1.967, 11.952, 17.299], [-4.415, 11.138, 17.216], [-6.887, 10.412, 17.317], [-1.658, 14.67, 17.253], [-4.12, 13.932, 17.221], [-6.535, 13.11, 17.31], [-9.068, 12.373, 17.218], [-3.757, 16.612, 17.167], [-6.253, 15.839, 17.27], [-8.851, 15.093, 17.29], [-11.264, 14.237, 17.15], [-5.938, 18.484, 17.254], [-8.508, 17.783, 17.291], [-11.008, 16.951, 17.205], [-13.423, 16.152, 17.211], [-8.101, 20.404, 17.213], [-10.635, 19.625, 17.259], [-5.801, 9.44, 19.286], [-3.0, 12.91, 19.286], [-5.49, 12.139, 19.286], [-7.98, 11.368, 19.286], [-2.689, 15.609, 19.286], [-5.179, 14.838, 19.286], [-7.669, 14.067, 19.286], [-10.158, 13.296, 19.286], [-4.868, 17.537, 19.286], [-7.357, 16.766, 19.286], [-9.847, 15.995, 19.286], [-12.337, 15.224, 19.286], [-7.046, 19.465, 19.286], [-9.536, 18.694, 19.286], [-12.026, 17.923, 19.286], [-3.311, 10.212, 19.286], [-9.225, 21.393, 19.286], [-0.51, 13.682, 19.286], [-4.712, 8.477, 21.39], [-1.911, 11.947, 21.39], [-4.401, 11.176, 21.39], [-6.89, 10.404, 21.39], [-1.6, 14.646, 21.39], [-4.089, 13.874, 21.39], [-6.579, 13.103, 21.39], [-9.069, 12.332, 21.39], [-3.778, 16.573, 21.39], [-6.268, 15.802, 21.39], [-8.758, 15.031, 21.39], [-11.248, 14.26, 21.39], [-5.957, 18.501, 21.39], [-8.447, 17.73, 21.39], [-10.936, 16.959, 21.39], [-13.426, 16.188, 21.39], [-8.135, 20.429, 21.39], [-10.625, 19.658, 21.39]]}, "notes_on_the_results": {"warnings": ["The ceramic itself would cleave for less than the work of adhesion, at 3.01 J/m².", "By PET-MAD's energies of known phases, these two would react, by 0.33 eV an atom. This is their contact before any new phase has grown."]}, "run_times": ["search of a film's placings with PET-MAD (144 atoms): 107 s on 16 vCPUs (AMD EPYC).", "r²SCAN+rVV10 relaxation of a slab, 5 runs (72 to 144 atoms): 70 to 714 s each on 16 vCPUs (AMD EPYC, Intel Xeon)."]}